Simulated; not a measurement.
{"formula": "MnCu8Zn2", "space_group": "P-1", "property": "relaxed structure and formation energy", "method": {"name": "r²SCAN", "program": "dft", "known_error": "On magnetic metals in our tests, it missed measured formation enthalpies by 0.08 eV per atom and volumes by 2% on average. Its competing phases and elements may have used any of our builds. Put on one zero, their energies agreed within 0.13 meV per atom in nine of ten, but about one magnetic run in fifty ended in another state."}, "notes": ["A learned potential took the relaxation's first steps, and DFT finished it. No distortion of lower symmetry was looked for, except any that an order of spins or orbitals brings, so the crystal may be unstable against one.", "The hull is built from a list of measured and predicted phases of these elements, in the same method. Most of those were relaxed by a learned potential and then loosely by DFT, which in a few left the potential's cell as it was.", "In our tests the cohesive energies of 22 transition metals missed by 0.4 eV per atom on average, and a compound carries its elements' errors in proportion.", "The states at the Fermi level are averaged over about 0.1 eV.", "A label such as Cu1 counts that element's sites, in the structure's order.", "The formation energy is relative to antiferromagnetic δ-Mn (lower in r²SCAN than its usual form), fcc Cu and hcp Zn.", "Our list of phases has no other structure of this formula, so none was compared.", "r²SCAN can give a metal moments that are too large, or that the real one lacks, and can choose the wrong order."], "structure": {"cell": {"a": 4.475, "b": 4.454, "c": 6.798, "alpha": 90.53, "beta": 96.47, "gamma": 98.94}, "sites": [["Mn", "1a", 0, 0, 0], ["Cu", "2i", 0.0957, 0.1784, 0.3673], ["Cu", "2i", 0.2782, 0.5444, 0.0931], ["Cu", "2i", 0.3659, 0.7295, 0.4538], ["Cu", "2i", 0.4537, 0.9137, 0.8148], ["Zn", "2i", 0.1819, 0.3766, 0.7241]], "relaxed_in": "r²SCAN", "before_relaxation": {"source": "a calculated one from the Alexandria database", "space_group": "P-1", "cell": {"a": 4.492, "b": 4.496, "c": 6.949, "alpha": 91.02, "beta": 95.28, "gamma": 99.86}, "sites": [["Mn", "1a", 0, 0, 0], ["Cu", "2i", 0.0932, 0.1791, 0.3642], ["Cu", "2i", 0.2754, 0.5456, 0.091], ["Cu", "2i", 0.366, 0.7292, 0.4545], ["Cu", "2i", 0.4567, 0.9122, 0.8168], ["Zn", "2i", 0.1816, 0.3717, 0.7242]]}}, "values": {"formation_energy_eV_per_atom": -0.052, "energy_above_hull_meV_per_atom": 19, "cohesive_energy_eV_per_atom": 3.45, "band_gap_eV": 0.0, "states_at_fermi_level_per_eV_per_atom": 0.27, "unenhanced_sommerfeld_coefficient_mJ_per_K2_per_mol_of_atoms": 0.64, "density_g_per_cm3": 8.67, "volume_Å3_per_atom": 12.09, "magnetic_order": "antiferromagnetic", "kind_of_order_is_decided_in_this_method": true, "net_moment_μB_per_formula_unit": 0.0, "dimensions_of_bonding": 3, "is_polar": false, "nearest_neighbours_Å": {"Cu–Cu": 2.53, "Cu–Zn": 2.54, "Mn–Cu": 2.58}, "neighbours": {"Mn": "10 Cu (4 at 2.58 and 6 at 2.59 Å) and 2 Zn at 2.64 Å [cuboctahedron]", "Cu1": "8 Cu at 2.53 to 2.61 Å, 3 Zn (2 at 2.54 and 1 at 2.62 Å) and 1 Mn at 2.58 Å [cuboctahedron]", "Cu2": "7 Cu at 2.55 to 2.63 Å, 3 Zn (1 at 2.56, 1 at 2.58 and 1 at 2.59 Å) and 2 Mn at 2.59 Å [cuboctahedron]", "Cu3": "9 Cu at 2.53 to 2.59 Å and 3 Zn (1 at 2.55, 1 at 2.57 and 1 at 2.58 Å) [cuboctahedron]", "Cu4": "2 Zn at 2.55 and 2.60 Å, 8 Cu at 2.55 to 2.63 Å and 2 Mn at 2.58 and 2.59 Å [cuboctahedron]", "Zn": "11 Cu at 2.54 to 2.62 Å and 1 Mn at 2.64 Å [cuboctahedron]"}, "shortest_distances_of_other_pairs_Å": {"Zn–Zn": 3.56}, "lowest_mixture_of_other_formulas": [{"formula": "Cu3Zn", "space_group": "Pm-3m", "share_of_atoms": 0.727, "formation_energy_eV_per_atom": -0.076, "structure_is_by_analogy": true}, {"formula": "MnCu4", "space_group": "I4/m", "share_of_atoms": 0.195, "formation_energy_eV_per_atom": -0.036, "structure_is_by_analogy": true}, {"formula": "Mn2Cu", "space_group": "I4/mmm", "share_of_atoms": 0.078, "formation_energy_eV_per_atom": -0.118, "structure_is_from": "our own calculations"}], "energy_above_that_mixture_meV_per_atom": 19}, "run_times": {"relaxation_and_ground_state": ["The learned potential PET-OMat, first guess at the structure, which DFT may not use (11 atoms): 10 s on 4 vCPUs (AMD EPYC).", "r²SCAN single point (11 atoms, 75 k-points, spin-polarised): 20 s on 4 vCPUs (AMD EPYC).", "r²SCAN single point, 16 runs (spin-polarised): from 17 s (11 atoms, 378 k-points, light settings) to 78 s (22 atoms, 352 k-points) on 16 vCPUs, summing to 8.7 min.", "r²SCAN relaxation, 4 runs (spin-polarised): from 41 s (22 atoms, 168 k-points, 4 steps) to 88 s (22 atoms, 352 k-points, 4 steps) on 16 vCPUs (AMD EPYC), summing to 3.9 min.", "r²SCAN single point with band energies, 2 runs (22 atoms, 352 k-points, bands at 256 k-points, spin-polarised): 2.4 min each on 16 vCPUs.", "Together these used 4.7 vCPU-hours."]}}